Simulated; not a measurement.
{"formula": "La2MgZrO", "space_group": "P4/mmm", "property": "relaxed structure and formation energy", "method": {"name": "r²SCAN", "program": "dft", "known_error": "On compounds other than oxides and halides in our tests, it missed measured formation enthalpies by 0.06 eV per atom and volumes by 1.6% on average. Its competing phases and elements may have used any of our builds. Put on one zero, their energies agreed within 0.13 meV per atom in nine of ten, but about one magnetic run in fifty ended in another state."}, "notes": ["A learned potential took the relaxation's first steps, and DFT finished it. No distortion of lower symmetry was looked for, except any that an order of spins or orbitals brings, so the crystal may be unstable against one.", "The hull is built from a list of measured and predicted phases of these elements, in the same method. Most of those were relaxed by a learned potential and then loosely by DFT, which in a few left the potential's cell as it was.", "In our tests the cohesive energies of 22 transition metals missed by 0.4 eV per atom on average, and a compound carries its elements' errors in proportion.", "The states at the Fermi level are averaged over about 0.1 eV.", "Our list of phases has no other structure of this formula, so none was compared.", "r²SCAN can give a metal moments that are too large, or that the real one lacks, and can choose the wrong order."], "values": {"formation_energy_eV_per_atom": -1.208, "energy_above_hull_meV_per_atom": 84, "cohesive_energy_eV_per_atom": 4.83, "band_gap_eV": 0.0, "states_at_fermi_level_per_eV_per_atom": 0.73, "unenhanced_sommerfeld_coefficient_mJ_per_K2_per_mol_of_atoms": 1.73, "density_g_per_cm3": 5.56, "volume_Å3_per_atom": 24.45, "magnetic_order": "antiferromagnetic", "kind_of_order_is_decided_in_this_method": true, "net_moment_μB_per_formula_unit": 0.0, "dimensions_of_bonding": 3, "is_polar": false, "nearest_neighbours_Å": {"Zr–O": 2.15, "La–O": 2.67, "La–Mg": 3.42}, "neighbours": {"La": "2 O at 2.67 Å (180° apart), 4 Mg at 3.42 Å, 4 Zr at 3.42 Å and 4 La at 3.77 Å", "Mg": "8 La at 3.42 Å and 4 Zr at 3.77 Å", "Zr": "2 O at 2.15 Å (180° apart), 8 La at 3.42 Å and 4 Mg at 3.77 Å", "O": "2 Zr at 2.15 Å (180° apart) and 4 La at 2.67 Å [OZr₂La₄ octahedron]"}, "lowest_mixture_of_other_formulas": [{"formula": "La3MgO", "space_group": "Pm-3m", "share_of_atoms": 0.515, "formation_energy_eV_per_atom": -1.312, "structure_is_from": "Alexandria"}, {"formula": "Zr6O", "space_group": "P-31c", "share_of_atoms": 0.233, "formation_energy_eV_per_atom": -0.875, "structure_is_by_analogy": true}, {"formula": "LaMg2", "space_group": "Fd-3m", "share_of_atoms": 0.145, "formation_energy_eV_per_atom": -0.15, "structure_is_from": "the Materials Project"}, {"formula": "La2O3", "space_group": "P-3m1", "share_of_atoms": 0.106, "formation_energy_eV_per_atom": -3.683, "structure_is_from": "the Materials Project"}], "energy_above_that_mixture_meV_per_atom": 84}, "structure": {"cell": {"a": 5.335, "c": 4.294}, "sites": [["La", "2e", 0, 0.5, 0.5], ["Mg", "1a", 0, 0, 0], ["Zr", "1c", 0.5, 0.5, 0], ["O", "1d", 0.5, 0.5, 0.5]], "relaxed_in": "r²SCAN", "before_relaxation": {"source": "a calculated one from the Alexandria database", "space_group": "P4/mmm", "cell": {"a": 5.278, "c": 4.348}, "sites": [["La", "2e", 0, 0.5, 0.5], ["Mg", "1a", 0, 0, 0], ["Zr", "1c", 0.5, 0.5, 0], ["O", "1d", 0.5, 0.5, 0.5]]}}, "notes_on_the_results": {"notes": ["The formation energy is relative to double hcp La, hcp Mg, ω-Zr (lower in r²SCAN than its usual form) and O₂ molecules."]}, "run_times": {"relaxation_and_ground_state": ["The learned potential PET-MAD, first guess at the structure, which DFT may not use (5 atoms): 11 s on 4 vCPUs (Intel Xeon).", "r²SCAN single point, 10 runs: from 7 s (5 atoms, 250 k-points, light settings) to 34 s (5 atoms, 700 k-points, spin-polarised) on 4 vCPUs (Intel Xeon), summing to 2.7 min.", "r²SCAN single point (10 atoms, 350 k-points, spin-polarised): 13 s on 16 vCPUs (Intel Xeon).", "r²SCAN relaxation (5 atoms, 300 k-points, spin-polarised, 4 steps): 32 s on 4 vCPUs (Intel Xeon).", "r²SCAN single point with band energies (10 atoms, 350 k-points, bands at 109 k-points, spin-polarised): 16 s on 16 vCPUs (AMD EPYC).", "Together these used 21 vCPU-minutes."]}}